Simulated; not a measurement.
{"formula": "K3TiBr6", "space_group": "P2_1/c", "property": "effective masses", "method": {"name": "r²SCAN+U+rVV10 without spin–orbit coupling or phonons, as the bare bands' conductivity masses, averaged over each edge's carriers at 300 K", "program": "The DFT code and BoltzTraP2 26.3.1"}, "notes": ["A carrier's mass is the harmonic mean over directions.", "The distance to the next band is the least at one k-point, among the states within 0.1 eV of the edge.", "A density-of-states mass is that of one band with both spins which would hold as many carriers.", "Spin–orbit coupling splits a degenerate valence top, and can make the holes' density-of-states mass lighter.", "The moments are held in their order, which a real crystal may have lost at 300 K. Another order, even of nearly the same energy, can halve or double a heavy mass.", "Values are capped at 50 mₑ. A heavier mass is only rough, and the interpolation's noise can make it far too light.", "These masses can depend strongly on the U, and with the same U two codes differed by a quarter in one of our tests. Real carriers in such a crystal may hop as small polarons, which are left out.", "Coordinates of k are in the reciprocal axes of the conventional cell.", "The remaining notes are on the crystal's structure and ground state.", "In our tests on five chlorides and bromides, the gap in r²SCAN with a U was up to 1.5 eV too narrow.", "r²SCAN+U+rVV10 can choose the wrong magnetic order, or give one to a crystal that really has none.", "A U can give moments to a compound with one d electron that really has none, as it does the metal SrVO₃, and VO₂, whose ions really pair."], "caution": "Some of these results are doubtful; see the notes after them.", "structure": {"cell": {"a": 7.353, "b": 8.111, "c": 13.082, "beta": 124.06}, "sites": [["K", "2a", 0, 0, 0], ["K", "4e", 0.2957, 0.0929, 0.7566], ["Ti", "2d", 0.5, 0, 0.5], ["Br", "4e", 0.1569, 0.0349, 0.2778], ["Br", "4e", 0.2599, 0.662, 0.0547], ["Br", "4e", 0.4081, 0.2189, 0.0622]], "relaxed_in": "r²SCAN+U+rVV10 (U = 1.4 eV on Ti)", "starting_structure": "a calculated one from the Alexandria database"}, "values": {"electron_mass_mₑ": 22, "electron_masses_by_direction_mₑ": {"at 7° from the normal to the ab plane": 15, "along b": 24, "at 7° from a": 35}, "electron_density_of_states_mass_mₑ": 7.1, "effective_density_of_conduction_states_at_300_K_per_cm3": 4.7e+20, "conduction_bottom_at": "Γ", "distance_to_the_next_conduction_band_of_its_spin_eV": 0.0, "distance_to_the_conduction_bottom_of_the_other_spin_eV": 0.68, "hole_mass_mₑ": 15, "hole_masses_by_direction_mₑ": {"along b": 5.7, "at 12° from c": "over 50", "at 12° from the normal to the bc plane": "over 50"}, "hole_density_of_states_mass_mₑ": 9.8, "effective_density_of_valence_states_at_300_K_per_cm3": 7.8e+20, "valence_top_at": "zone-boundary point k = (0.5, 0.5, 0)", "distance_to_the_next_valence_band_of_its_spin_eV": 0.0, "distance_to_the_valence_top_of_the_other_spin_eV": 1.08}, "ground_state": {"method": "r²SCAN+U+rVV10", "program": "dft", "energy_above_hull_meV_per_atom": 0, "magnetic_order": "ferromagnetic", "kind_of_order_is_decided_in_this_method": false}, "notes_on_the_results": {"notes": ["Holes, whose edge lies at the zone-boundary point k = (0.5, 0.5, 0): 5.67 mₑ along b, 85 at 12° from c and 150 at 12° from the normal to the bc plane, with a harmonic mean of 15.4. Their density-of-states mass, that of one band with both spins which would hold as many carriers as all their valleys do, is 9.85 mₑ. Two bands of one spin meet at the edge, to within 5 meV. The other spin's edge lies about 1.08 eV lower.", "The remaining notes are on the crystal's structure and ground state.", "The magnetic order is undecided, since the lowest states are too close to rank with confidence. The spins lie 7.4 Å or more apart and hardly couple, so they would be paramagnetic at all but the lowest temperatures.", "The gap depends on the order: in r²SCAN+U+rVV10 and on the same k-points, another state, with opposed spins and no net moment, has a gap that is 0.06 eV wider."], "on_the_method": {"known_error": "We have no test on magnets or on bands as narrow as its electrons' and holes', whose masses depend strongly on the functional and the U, and whose real carriers often hop as small polarons."}}, "run_times": {"this_property": ["r²SCAN+U+rVV10 single point with band energies, 5 runs (20 atoms, 72 k-points, spin-polarised): from 39 s (bands at 1 k-point) to 2.7 min (bands at 320 k-points) on 16 vCPUs (Intel Xeon), summing to 7.5 min.", "BoltzTraP2, band interpolation and Boltzmann transport (20 atoms, 6 bands, 162 irreducible k-points): 3 s on 4 vCPUs (Intel Xeon).", "Together these used 2.0 vCPU-hours."]}}